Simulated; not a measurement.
{"formula": "MoO2", "space_group": "P2_1/c", "property": "relaxed structure and ground state", "method": {"name": "r²SCAN", "program": "dft", "in_general": "The crystal is relaxed with density functional theory in a plane-wave PAW code, using r²SCAN, a meta-GGA functional, with spin. DFT starts from a learned potential's guess (PET-MAD or PET-OMat) where that lies near the starting structure, and from the starting structure too where the guess goes far. A few collinear magnetic orders are tried wherever a moment survives, and the relaxation keeps the starting symmetry unless such an order lowers it. All this is at 0 K, for perfectly ordered crystals, without zero-point energy, spin–orbit coupling, a Hubbard U or long-range dispersion forces."}, "structure": {"cell": {"a": 5.537, "b": 4.873, "c": 5.637, "beta": 120.24}, "sites": [["Mo", "4e", 0.2297, 0.0079, 0.2131], ["O", "4e", 0.1122, 0.7179, 0.3772], ["O", "4e", 0.3902, 0.1971, 0.5921]], "relaxed_in": "r²SCAN", "starting_structure": "a calculated one from the Materials Project", "before_relaxation": {"space_group": "P2_1/c", "cell": {"a": 5.541, "b": 4.869, "c": 5.641, "beta": 120.18}, "sites": [["Mo", "4e", 0.2299, 0.0078, 0.2132], ["O", "4e", 0.1118, 0.719, 0.3777], ["O", "4e", 0.3906, 0.1979, 0.5917]]}}, "values": {"volume_Å3_per_atom": 10.95, "density_g_per_cm3": 6.47, "formation_energy_eV_per_atom": -2.11, "cohesive_energy_eV_per_atom": 5.88, "band_gap_eV": 0.0, "magnetic_order": "none"}, "notes_on_the_results": {"notes": ["Relaxed MoO₂: space group P2_1/c, 12 atoms in the primitive cell, 10.95 Å³ per atom, 6.47 g/cm³", "Neighbours: Mo has 6 O at 1.97 to 2.07 Å and 1 Mo at 2.47 Å [MoO₆ octahedron, angles 83 to 103°]. O1 has 3 Mo (1 at 1.97, 1 at 1.98 and 1 at 1.99 Å). O2 has 3 Mo (1 at 1.98 and 2 at 2.07 Å).", "Formation energy: −2.110 eV per atom, from bcc Mo (space group Im-3m) and O₂ molecules.", "Magnetism: no moments. No lower state came from starting with parallel or opposed spins.", "Band gap (r²SCAN): none, so it is a metal. Its electrons could fill whole bands, but these overlap the next by at least 0.94 eV. The density of states at the Fermi level, averaged over about 0.1 eV, is 0.16 per eV per atom."]}, "run_times": {"this_calculation": ["r²SCAN single point, 7 runs (12 atoms): from 5 s (126 k-points, light settings) to 34 s (126 k-points, spin-polarised, light settings) on 4 vCPUs, summing to 1.8 min.", "r²SCAN single point, 4 runs: from 7 s (24 atoms, 72 k-points, spin-polarised, light settings) to 21 s (12 atoms, 672 k-points) on 16 vCPUs, summing to 43 s.", "r²SCAN relaxation (12 atoms, 288 k-points, 6 steps): 18 s on 16 vCPUs (Intel Xeon).", "r²SCAN single point with band energies (12 atoms, 320 k-points, bands at 442 k-points): 9 s on 16 vCPUs (AMD EPYC).", "Together these used 26 vCPU-minutes."]}}